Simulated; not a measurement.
{"formula": "Rb2AgAlAs2", "space_group": "Ibam", "property": "relaxed structure and formation energy", "method": {"name": "r²SCAN+rVV10", "program": "dft"}, "notes": ["A learned potential took the relaxation's first steps, and DFT finished it. No distortion of lower symmetry was looked for, except any that an order of spins or orbitals brings, so the crystal may be unstable against one.", "The hull is built from a list of measured and predicted phases of these elements, in the same method. Most of those were relaxed by a learned potential and then loosely by DFT, which in a few left the potential's cell as it was.", "In our tests the cohesive energies of 22 transition metals missed by 0.4 eV per atom on average, and a compound carries its elements' errors in proportion.", "The formation energy is relative to bcc Rb, fcc Ag, fcc Al and grey As.", "Our list of phases has no other structure of this formula, so none was compared."], "caution": "Some of these results are doubtful; see the notes after them.", "values": {"formation_energy_eV_per_atom": -0.553, "energy_above_hull_meV_per_atom": 27, "cohesive_energy_eV_per_atom": 3.0, "band_gap_eV": 1.08, "gap_is_direct": false, "least_direct_gap_eV": 1.13, "density_g_per_cm3": 4.75, "volume_Å3_per_atom": 26.54, "magnetic_order": "none", "dimensions_of_bonding": 3, "is_polar": false, "nearest_neighbours_Å": {"Al–As": 2.52, "Ag–As": 2.82, "Rb–As": 3.41}, "neighbours": {"Rb": "5 As at 3.41 to 3.75 Å, 2 Ag at 3.49 Å and 2 Al at 3.68 Å [1 more As at 4.29 Å]", "Ag": "4 As at 2.82 Å, 2 Ag at 3.13 Å, 2 Al at 3.18 Å and 4 Rb at 3.49 Å [AgAs₄ tetrahedron, angles 99 to 118°]", "Al": "4 As at 2.52 Å, 2 Al at 3.13 Å and 2 Ag at 3.18 Å [AlAs₄ tetrahedron, angles 103 to 116°]", "As": "2 Al at 2.52 Å (77° apart), 2 Ag at 2.82 Å and 5 Rb at 3.41 to 3.75 Å"}, "shortest_distances_of_other_pairs_Å": {"Rb–Rb": 3.97}, "lowest_mixture_of_other_formulas": [{"formula": "Rb3Al2As3", "space_group": "P2_1/m", "share_of_atoms": 0.667, "formation_energy_eV_per_atom": -0.719, "structure_is_by_analogy": true}, {"formula": "Rb3Ag3As2", "space_group": "R-3m", "share_of_atoms": 0.133, "formation_energy_eV_per_atom": -0.416, "structure_is_by_analogy": true}, {"formula": "Ag", "share_of_atoms": 0.117}, {"formula": "Rb2As3", "space_group": "Fmmm", "share_of_atoms": 0.083, "formation_energy_eV_per_atom": -0.538, "structure_is_from": "the Materials Project"}], "energy_above_that_mixture_meV_per_atom": 27}, "structure": {"cell": {"a": 6.352, "b": 16.022, "c": 6.258}, "sites": [["Rb", "8j", 0.2173, 0.1749, 0], ["Ag", "4a", 0, 0, 0.25], ["Al", "4b", 0.5, 0, 0.25], ["As", "8j", 0.2111, 0.409, 0]], "relaxed_in": "r²SCAN+rVV10", "before_relaxation": {"source": "a calculated one from the Alexandria database", "space_group": "Ibam", "cell": {"a": 6.425, "b": 16.537, "c": 6.353}, "sites": [["Rb", "8j", 0.2202, 0.1714, 0], ["Ag", "4a", 0, 0, 0.25], ["Al", "4b", 0.5, 0, 0.25], ["As", "8j", 0.2111, 0.4105, 0]]}}, "notes_on_the_results": {"notes": ["Through its 4 As, Ag shares edges with 2 Ag and 2 Al, and corners with 4 Al. Through its 4 As, Al shares edges with 2 Ag and 2 Al, and corners with 4 Ag. That count leaves out Rb.", "No moments survive from a start with parallel spins.", "The band gap is indirect, from the zone-boundary point k = (0, 1, 0) to Γ. The least direct gap lies at Γ. Here k is in the reciprocal axes of the conventional cell.", "At its size, the gap in r²SCAN+rVV10 is typically 20 to 40% too narrow, by our tests, and can be under half the real one."], "on_the_method": {"known_error": "On compounds with a large volume per atom in our tests, it missed measured formation enthalpies by 0.06 eV per atom and volumes by 1.7% on average. Its competing phases and elements may have used any of our builds. Put on one zero, their energies agreed within 0.13 meV per atom in nine of ten, but about one magnetic run in fifty ended in another state."}}, "run_times": {"relaxation_and_ground_state": ["The learned potential PET-MAD, first guess at the structure, which DFT may not use (12 atoms): 11 s on 4 vCPUs (Intel Xeon).", "r²SCAN+rVV10 single point, 2 runs (12 atoms): 12 s (120 k-points) and 21 s (32 k-points, spin-polarised) on 4 vCPUs (Intel Xeon).", "r²SCAN+rVV10 relaxation (12 atoms, 32 k-points, 4 steps): 21 s on 4 vCPUs (Intel Xeon).", "r²SCAN+rVV10 single point with band energies (12 atoms, 32 k-points, bands at 47 k-points): 13 s on 16 vCPUs (Intel Xeon).", "r²SCAN+rVV10 single point with band energies (12 atoms, 32 k-points, bands at 8 k-points): 12 s on 4 vCPUs (Intel Xeon).", "Together these used 8.6 vCPU-minutes."]}}